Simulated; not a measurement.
{"formula": "CuAl0.357B0.643Se2", "space_group": "I-42d", "property": "random alloy", "of": {"alloy": "CuAl1-xBxSe2", "x": 0.643}, "method": {"name": "r²SCAN on a special quasirandom cell of 112 atoms, at 0 K and without the entropy of mixing; the gap is HSE06's without spin–orbit coupling, self-consistent on one k-point, plus what a dense mesh adds in the end members, and with degenerate band edges averaged", "program": "The DFT code, and icet 4.0 for the arrangement", "known_error": "In our tests on 14 alloys of tetrahedral semiconductors, the gap (with spin–orbit coupling, where that was calculated) was on average 0.2 eV narrower than the measured one (mostly at low temperature); and outside the nitrides the bowing was on average 0.1 eV off, and usually too small."}, "notes": ["The gap with spin–orbit coupling is HSE06's, less the 0.02 eV that the coupling takes from the end members' gaps in r²SCAN, in proportion.", "The distances are means over each shared site's 4 nearest atoms.", "Our list of phases has no other structure of this formula, so none was compared."], "caution": "Some of these results are doubtful; see the notes after them.", "structure": {"cell": {"a": 5.391, "c": 10.192}, "sites": [["Cu", "4a", 0, 0, 0], [{"Al": 0.357, "B": 0.643}, "4b", 0, 0, 0.5], ["Se", "8d", 0.2803, 0.25, 0.125]], "relaxed_in": "r²SCAN", "starting_structure": "one between the relaxed CuAlSe2 and CuBSe2, both begun in the structure of CuAlSe2, which is a measured one from the Crystallography Open Database"}, "values": {"band_gap_eV": 2.56, "band_gap_with_spin_orbit_eV": 2.54, "gap_type": "direct", "valence_top_at": "Γ", "conduction_bottom_at": "Γ", "end_members_gaps_in_this_structure_eV": {"CuAlSe2": 2.28, "CuBSe2": 2.39}, "mixing_energy_meV_per_atom": 26.7, "interaction_parameter_eV_per_shared_site": 0.465, "formation_energy_eV_per_atom": -0.362, "density_g_per_cm3": 5.34, "volume_Å3_per_atom": 18.51, "volume_above_vegards_law_percent": 0.1, "mean_nearest_neighbour_distances_Å": {"Al–Se": 2.37, "B–Se": 2.11}}, "ground_state": {"method": "r²SCAN", "program": "dft", "energy_above_hull_meV_per_atom": 54}, "notes_on_the_results": {"notes": ["The gap lies 0.2 eV above the line between the end members', and may be too wide by about as much, since so small a cell lacks the larger clusters that would narrow it. The bowing is in the same doubt.", "Among measured and predicted phases the hull is of Cu3BSe4 (I-42m), CuAlSe2 (I-42d) and BSe (C2/m), and lies 27 meV per atom below the end members in this structure, from which the mixing energy is taken.", "The structure is the supercell's average, in CuAlSe2's symmetry, and the atoms lie up to 0.32 Å from its sites. A learned potential took the relaxation's first steps, and DFT finished it.", "The formation energy is relative to fcc Cu, α-rhombohedral B, fcc Al and trigonal Se."]}, "run_times": {"this_property": ["r²SCAN single point, 7 runs (8 atoms): from 6 s (245 k-points) to 24 s (288 k-points) on 4 vCPUs, summing to 97 s.", "r²SCAN relaxation, 3 runs (8 atoms, 75 k-points): from 11 s to 16 s (both of those: 4 steps) on 4 vCPUs, summing to 40 s.", "r²SCAN relaxation (112 atoms, 2×2×2 k-mesh, 4 steps): 2.7 min on 16 vCPUs (AMD EPYC).", "r²SCAN single point with band energies, 6 runs (8 atoms): from 6 s (14 k-points, bands at 4 k-points) to 32 s (75 k-points, bands at 61 k-points) on 4 vCPUs, summing to 68 s.", "r²SCAN single point with band energies (112 atoms, 1 k-point, bands at 1 k-point): 32 s on 16 vCPUs (AMD EPYC).", "The learned potential PET-MAD, first guess at the structure, which DFT may not use (8 atoms): 10 s on 4 vCPUs (Intel Xeon).", "The learned potential PET-MAD, relaxations of the shaken end members, with the choice of their supercell (112 atoms): 36 s on 4 vCPUs (Intel Xeon).", "HSE06 single point with band energies, 4 runs (8 atoms, bands at 4 k-points): from 23 s (14 k-points) to 43 s (5×5×5 k-mesh) on 16 vCPUs (AMD EPYC), summing to 2.1 min.", "icet and the learned potential PET-MAD, search for a special quasirandom structure, and its relaxation to start DFT from (112 atoms): 43 s on 4 vCPUs (Intel Xeon).", "r²SCAN+SOC single point with band energies, 2 runs (8 atoms, 14 k-points, bands at 4 k-points): 17 to 23 s each on 4 vCPUs (AMD EPYC).", "HSE06 single point with unfolded bands (112 atoms, 1 k-point, bands at 1 k-point): 23 min on 32 vCPUs (AMD EPYC).", "Together these used 14 vCPU-hours.", "Its runs, timed or not, include those on its pure end members."]}}